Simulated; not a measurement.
{"formula": "CdSiAs2", "space_group": "I-42d", "property": "Seebeck coefficient against doping and temperature", "of": {"carriers": "electrons"}, "method": {"name": "Boltzmann equation at a constant relaxation time, on HSE06's bands with spin–orbit coupling, as our own script fitted them to its levels and r²SCAN's", "program": "The DFT code and BoltzTraP2 26.3.1", "known_error": "In our only tests with gaps over 1 eV in r²SCAN, on three oxides and TiCoSb, whose gaps reach 2.2 eV, it fell short of all 14 measured coefficients, typically by a third."}, "notes": ["BoltzTraP2 interpolated the bands from 196 k-points that symmetry leaves distinct, and misses further points near the edges by about 2 meV.", "Each mass is that of one parabolic band with as many electrons and the same conductivity or Seebeck coefficient.", "The values without an axis are for grains of all orientations side by side.", "While one sign of carrier conducts, the coefficient depends on how the relaxation time changes with energy, and not on its length. The second set of values has scattering in proportion to the density of states, which in doped crystals missed measurements by more, nearly always falling short, and sometimes had the wrong sign.", "Doping only moves the Fermi level in the static crystal's bands, which is crude at 10²¹ per cm³. Phonon drag and polarons are left out, and whether the crystal can be so doped or so heated isn't calculated."], "caution": "Some of these results are doubtful; see the notes after them.", "values": {"net_doping_per_cm3": [1e+18, 1e+19, 1e+20, 1e+21], "seebeck_coefficient_microvolt_per_K": {"300 K": [-191, -61, -56, null], "600 K": [-286, -131, -121, null], "900 K": [-391, -230, -181, null]}, "seebeck_coefficient_with_scattering_by_density_of_states_microvolt_per_K": {"300 K": [-143, -27, 24, null], "600 K": [-220, -55, 53, null], "900 K": [-282, -102, 32, null]}, "seebeck_coefficient_by_axis_microvolt_per_K": {"a": {"300 K": [-192, -63, -55, null], "600 K": [-289, -136, -120, null], "900 K": [-397, -235, -180, null]}, "c": {"300 K": [-190, -58, -59, null], "600 K": [-281, -122, -124, null], "900 K": [-381, -219, -183, null]}}, "conductivity_over_relaxation_time_1e18_per_ohm_m_s": {"300 K": [0.29, 2.5, 12, null], "600 K": [0.26, 2.2, 12, null], "900 K": [0.2, 1.8, 11, null]}, "conductivity_over_relaxation_time_by_axis_1e18_per_ohm_m_s": {"a": {"300 K": [0.28, 2.5, 13, null], "600 K": [0.25, 2.2, 12, null], "900 K": [0.2, 1.8, 12, null]}, "c": {"300 K": [0.32, 2.7, 9.9, null], "600 K": [0.28, 2.3, 10, null], "900 K": [0.21, 1.8, 10, null]}}, "undoped_seebeck_coefficient_microvolt_per_K": {"900 K": -512}, "undoped_seebeck_coefficient_with_scattering_by_density_of_states_microvolt_per_K": {"900 K": -789}, "undoped_seebeck_coefficient_by_axis_microvolt_per_K": {"a": {"900 K": -529}, "c": {"900 K": -480}}, "undoped_conductivity_over_relaxation_time_1e18_per_ohm_m_s": {"900 K": 0.00048}, "undoped_conductivity_over_relaxation_time_by_axis_1e18_per_ohm_m_s": {"a": {"900 K": 0.00047}, "c": {"900 K": 0.0005}}, "undoped_carriers_of_each_sign_per_cm3": {"900 K": 1800000000000000.0}, "fermi_level_above_the_conduction_band_bottom_eV": {"300 K": [0.02, 0.17, 0.41, null], "600 K": [-0.03, 0.14, 0.38, null], "900 K": [-0.12, 0.08, 0.32, null]}, "conductivity_mass_in_electron_masses": {"300 K": [0.096, 0.11, 0.24, null], "600 K": [0.11, 0.13, 0.24, null], "900 K": [0.14, 0.16, 0.25, null]}, "seebeck_mass_in_electron_masses": {"300 K": [0.089, 0.097, 0.41, null], "600 K": [0.098, 0.12, 0.49, null], "900 K": [0.15, 0.19, 0.58, null]}, "highest_power_factor_over_relaxation_time_1e10_W_per_m_K2_s": {"300 K": 11, "600 K": 43, "900 K": 84}, "doping_at_that_power_factor_per_cm3": {"300 K": 2e+20, "600 K": 3e+20, "900 K": 4e+20}, "seebeck_coefficient_at_that_power_factor_microvolt_per_K": {"300 K": -69, "600 K": -121, "900 K": -149}, "with_a_coefficient_of_at_least_100_microvolt_per_K": {"highest_power_factor_over_relaxation_time_1e10_W_per_m_K2_s": {"300 K": 1.2}, "doping_at_that_power_factor_per_cm3": {"300 K": 2e+18}, "seebeck_coefficient_at_that_power_factor_microvolt_per_K": {"300 K": -137}}, "gap_of_these_bands_eV": 1.43}, "structure": {"cell": {"a": 5.918, "c": 10.934}, "sites": [["Cd", "4a", 0, 0, 0], ["Si", "4b", 0, 0, 0.5], ["As", "8d", 0.2905, 0.25, 0.125]], "relaxed_in": "r²SCAN", "starting_structure": "a calculated one from the Materials Project"}, "ground_state": {"method": "r²SCAN", "program": "dft", "energy_above_hull_meV_per_atom": 0, "magnetic_order": "none"}, "notes_on_the_results": {"notes": ["The bands are r²SCAN's, corrected by a fit to HSE06's own levels at 46 k-points. Near the edges the fit misses a point that is left out of it by about 2 meV, on average.", "The bands have a gap of 1.43 eV, against a gap of 1.05 eV in r²SCAN with spin–orbit coupling.", "Within 0.3 eV of their bottom, the conduction bands have minima at Γ (one valley) and at Γ (one valley, 0.30 eV higher).", "The undoped values hang on the gap, and the coefficient above all on the assumption that electrons and holes have the same relaxation time. At 900 K they hold only for a perfect crystal, since a real one's defects can outnumber so few carriers. At 300 and 600 K the gap is too wide for the sums to give them.", "A null Seebeck coefficient at one doping is where the Fermi level would lie over 0.5 eV beyond the gap, which wasn't calculated.", "The highest power factor is sought among the dopings of 10¹⁷ to 10²¹ per cm³ that give the coefficient the carriers' own sign, and leave the Fermi level within 0.5 eV of the gap. At 300, 600 and 900 K it is still rising at one of those limits. At 300 K its coefficient is under 100 μV/K in size, so the carriers' own conduction of heat would leave a poor thermoelectric.", "The remaining notes are on the crystal's structure and ground state.", "At its size, the gap in r²SCAN is typically 20 to 40% too narrow, by our tests, and can be under half the real one."]}, "run_times": {"this_property": ["r²SCAN+SOC single point with band energies, 4 runs (8 atoms, 75 k-points): from 17 s (bands at 25 k-points) to 82 s (bands at 89 k-points) on 16 vCPUs (AMD EPYC), summing to 2.6 min.", "r²SCAN+SOC single point with band energies, 2 runs (8 atoms, 75 k-points): 37 s (bands at 4 k-points) and 38 s (bands at 5 k-points) on 4 vCPUs (AMD EPYC).", "Gaussian-process model of a hybrid's correction to the bands, 3 runs: 1 to 2 s each on 4 vCPUs (AMD EPYC), summing to 4 s.", "HSE06+SOC single point with band energies, 2 runs (8 atoms, 16 k-points, light settings): 5.0 min (bands at 23 k-points) and 5.9 min (bands at 18 k-points) on 16 vCPUs.", "BoltzTraP2, band interpolation and Boltzmann transport (8 atoms, 16 bands, 196 irreducible k-points): 12 s on 4 vCPUs (AMD EPYC).", "BoltzTraP2, band interpolation and search for valleys (8 atoms, 16 bands, 196 irreducible k-points): 10 s on 4 vCPUs (AMD EPYC).", "Together these used 3.7 vCPU-hours."]}}